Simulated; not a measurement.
{"formula": "Hf2Si", "space_group": "I4/mcm", "property": "dilute substitutional solute", "of": {"solute": "Ta"}, "method": {"name": "r²SCAN supercell, relaxed in a fixed cell and corrected for its strain", "program": "dft", "known_error": "In pure non-magnetic metals, plain r²SCAN missed 22 measured heats of solution by 0.13 eV on average and up to 0.5, 32 changes of volume by 0.6 Å³ and up to 3.8, with transition metals' the worst, and 18 bindings with a vacancy by 0.07 eV and up to 0.2, and all three heats at saturation were 0.3 to 0.7 eV too high; no compound was checked."}, "notes": ["One atom of Ta took the place of one of Hf or Si in a supercell of 48 atoms that repeats every 10.3 Å, and the atoms were relaxed in the fixed cell. Each of two unlike sites was calculated.", "The values leave out spin–orbit coupling."], "structure": {"cell": {"a": 6.556, "c": 5.172}, "sites": [["Hf", "8h", 0.1568, 0.6568, 0], ["Si", "4a", 0, 0, 0.25]], "relaxed_in": "r²SCAN", "starting_structure": "a calculated one from the Materials Project"}, "values": {"replaces": "Hf", "heat_of_solution_from_its_element_eV": -0.27, "chemical_potential_of_the_replaced_atom_for_that_heat_from_its_element_eV": -0.52, "heat_of_solution_at_saturation_eV": 0.11, "change_of_volume_Å3_per_solute_atom": -4.9}, "ground_state": {"method": "r²SCAN", "program": "dft", "energy_above_hull_meV_per_atom": 0, "magnetic_order": "none"}, "notes_on_the_results": {"notes": ["Its heat of solution on Hf is −0.27 eV, counted from bcc Ta (space group Im-3m), so dissolving it gives off heat. That is for the growth of the host that favours the solute most, with a chemical potential, counted from the element at 0 K, of −0.52 eV for Hf, in equilibrium with solid Hf₃Si₂ from the Materials Project. The heat would be 1.81 eV on Si, in the growth that favours each. So those differences needn't be site preferences. The Ta prefers the site of Hf to that of Si by 3.12 eV where the host is grown poorest in Hf, and the site of Hf to that of Si by 1.56 eV where it is poorest in Si. At saturation the heat on Hf is 0.11 eV, with chemical potentials, counted from the elements at 0 K, of −0.27 eV for Ta and −0.40 eV for Hf, in equilibrium with solid HfTaSi from OQMD. That heat depends on how stable solid HfTaSi really is, for which only a predicted structure was used. The higher the heat at saturation, the less dissolves.", "With the Ta on Hf, relaxing moves the nearest atoms: 4 Si by 0.03 Å inwards; 7 Hf by 0.02 Å inwards on average. The Ta ends 0.02 Å off the site, and as nearest neighbours has 4 Si at 2.75 Å and 7 Hf at 2.89 to 3.30 Å. By the cell's stress and the host's bulk modulus, each atom of Ta would shrink the crystal by 4.9 Å³, or 27% of a mean atom's volume. The Ta has next to no moment.", "On Si the Ta would change the volume by +8.5 Å³, and has 2 Si at 2.63 Å and 8 Hf at 2.84 Å.", "No site between the atoms was calculated. Each cell was relaxed again after the Ta had been pushed 0.3 Å off its place, so that no symmetry could hold it. That gained no more than 0.02 eV. A lower form may still have been missed. Zero-point motion and the entropy of vibrations are left out."]}, "run_times": {"this_property": ["Choice of a supercell: 3 s on 16 vCPUs (Intel Xeon).", "r²SCAN single point, 3 runs (6 atoms, 1,536 k-points): 17 to 24 s each on 4 vCPUs (AMD EPYC), summing to 64 s.", "r²SCAN single point, 4 runs (48 atoms): from 86 s (3×3×3 k-mesh, spin-polarised) to 4.0 min (192 k-points) on 16 vCPUs (AMD EPYC), summing to 9.4 min.", "r²SCAN relaxation in a fixed cell, 6 runs (48 atoms, 3×3×3 k-mesh): from 50 s (4 steps) to 2.9 min (6 steps) on 16 vCPUs (AMD EPYC), summing to 9.4 min.", "Together these used 5.1 vCPU-hours.", "Its runs, timed or not, include those on the perfect crystal, but not any shared ones behind its elements' energies and its competing phases."]}}